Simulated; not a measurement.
{"defect": "N in place of Si", "passivant": "H", "place": "4.1 Å into the 4H-SiC from interface 1, the Si face, (0001), of 4H-SiC under nitrided SiO₂", "stack": "nitrided SiO₂ on the polar faces of 4H-SiC", "series": ["H beside an impurity on one Si site of 4H-SiC (at Si136) in a stack of nitrided SiO₂ on the polar faces of 4H-SiC, by the impurity"], "model": "The clean cell has 283 atoms and is 11.1 × 11.1 Å in the plane. It repeats 15 Å of 4H-SiC and 12 Å of amorphous SiO₂, with no vacuum. In the plane the 4H-SiC has r²SCAN's lattice constant (a = 3.078 Å). The film is one small, fully bonded network of about 2.3 g/cm³, which stands in for the glass. It has five N atoms near interface 1, but its band edges and permittivity are taken as the pure oxide's. Interface 1 has six Si–O and five Si–N bonds to the film, with one C adatom on three Si. Interface 2 has three C–Si and three C–O bonds to the film, with eight threefold N atoms in place of C. The cell is one of 48 networks that were annealed by switching bonds under a model of springs, with three H atoms on chosen sorts of site. The learned potential PET-MAD relaxed the lowest, and r²SCAN chose among eight for a low energy, a clean gap, a small field in the channel and a usual density. The cell was aged until 47 anneals and pushes with PET-MAD proposed nothing that r²SCAN put 0.01 eV lower. r²SCAN then relaxed its atoms and its period. A real interface has many local structures, and this is only one.", "method": "Plane-wave PAW DFT in our DFT code, with waves that fade out about a cutoff of 510 eV and end at 561, the one k-point (¼, ¼, ¼) and 0.01 eV of Gaussian smearing. The meta-GGA r²SCAN and the screened hybrid HSE06 each relaxed all the atoms, at a fixed lattice. The learned potential PET-MAD, which knows no charge, relaxed 48 starts of the bare defect and 78 with the passivant, and proposed their forms. Rough neutral single points, and then the relaxed states' orbitals, suggested which charges could be stable with the Fermi level between about -0.2 and 3.4 eV on HSE06's scale below. No charge past ±4 was tried, nor past ±2 in a cell that differs from the clean one only by an O atom or an added H. r²SCAN relaxed the likeliest forms, and any that were built by rule, with the charge +3, +2, +1, 0, −1, −2 or −3 when bare and +4, +3, +2, +1, 0, −1 or −2 with the passivant. In each charge that the bare defect or the passivated one held, it also relaxed any new form among the lowest two that another learned potential found from those forms and 32 or more distortions. For the bare and the passivated defect that search had two rounds, whose starts and forms are counted together, repeats included. The second had more and other distortions, and handed up to twice as many forms to r²SCAN. Since the first binding energies suggested that the two cells had settled differently, each was then also started from the other's stable states, with the passivant taken out or put in as ions. The search also started again from lower forms that other searches of this cell had reached. HSE06 relaxed the lowest of them, and further starts. Each charge's lowest state was then solved again with a free spin and a search for lower electronic states. A charge counts only if it stays at the defect, and its periodic images are removed by this study's own solution of Komsa and Pasquarello's model for layered dielectrics. The single points are only of the charges that HSE06 holds. So small a cell can't show a shallow level. A layer's band edges are calculated apart, in the same functional on a k-mesh, and lined up by the potential at its inner atoms. They are the bulk material's, and lack a thin layer's confinement, though a monolayer's are those of the lone sheet. A crystal's have r²SCAN's shift from spin–orbit coupling, which nothing else has, and a glass's lie in the tails of its bands. No energy has vibrations or temperature.", "known_errors": "Against 10 measured activation energies of H₂'s reaction with dangling bonds and of the H's loss, with zero-point terms, HSE06 was 0.35 eV off on average (16% of their size). That missed our marks, but beat predicting no change between like cases. The others' mean misses were: HISS 0.36 eV (17%), r²SCAN 0.39 eV (18%). At the Si and Ge of a channel, its barriers counted from H₂ in the gas were on average 0.33 eV too low (21%), and its energies to free an H atom 0.48 eV too high (18%). Some of the measured barriers count from H₂ dissolved in the oxide, which could move that first error by 0.1 eV (6%) either way. Those are all in Si, SiGe, SiC or SiO₂, and no other material's, passivant's or step's energy was checked. r²SCAN's anharmonic X–H stretches were on average 2.6% from 12 measured ones, some of them on free surfaces. That failed our check, as it did no better between like cases than predicting no change. Against 10 measured levels of dangling bonds at Si and SiC under SiO₂, HSE06 was 0.58 eV off on average (28% of the gap). That failed our check, as it did no better between like cases than predicting no change. On Si its +1/0 levels were on average 0.31 eV too low (28%), and its 0/−1 levels 0.13 eV too high (12%). On SiC those of a C adatom over a second-layer C, which may not be the measured centre, were 2.01 eV too high (62%). On the hollow site, which was tried afterwards, its +1/0 level was 0.43 eV too low (13%), and its 0/−1 level 0.92 eV too high (28%). Against 46 measured levels of main-group defects in bulk crystals, placed in the middle of such stacks' channels, HSE06 gave a value for 43, and was 0.13 eV off on average (7% of the gap). That missed our marks, but beat predicting no change between like cases. Against 24 measured levels of transition metals placed likewise, HSE06 was 0.18 eV off on average (13% of the gap). That passed our check. Against 9 measured levels in insulators, which are less surely assigned, HSE06 gave a value for 7, and was 0.54 eV off on average (8% of the insulator's calculated gap), mostly too low. That missed our marks, but beat predicting no change between like cases. Against 36 measured valence offsets at insulators, HSE06 was 0.73 eV off on average (36% of their size), mostly too low. That missed our marks, but beat predicting no change between like cases. HSE06's isotropic hyperfine couplings were a median of 22% from 9 measured ones. That missed our marks, but beat predicting no change between like cases. A 4×4 k-mesh moved r²SCAN's formation energies of seven defects by up to 0.03 eV (about 1%) in a stack on Si that is 12 Å wide, and a Si vacancy's by 0.18 eV (about 5%) in one of 11 Å. The search for forms had one round unless the method says two, and it can miss a lower one, above all in a glass. After one round, a harder search put some charge over 0.1 eV lower in r²SCAN in 18 of 70 random defects, by 0.55 eV on average (19% of those formation energies) and up to 1.3. After two, a third round did so in 8 of 50 others, by 0.47 eV on average (23% of those formation energies) and up to 1.0. A state with fewer than two unpaired electrons had our DFT code's light search for lower electronic states, and its standard one lowered none of 180 such states. In 139 defects, VASP's r²SCAN levels on the same structures differed by 0.02 eV on average (0.8% of the first layer's HSE06 gap). In 73 cases drawn at random, a wider search from another seed found a passivated form over 0.1 eV lower in r²SCAN for 21, by up to 3.44 eV (74% of its binding energy). In 69 cases, VASP's r²SCAN binding energy on the same structures differed by 0.03 eV on average (0.5%).", "notes": ["In HSE06's charge 0, −1 and −2 the passivant isn't bonded to N284, as it is in the rest. A level between the two sorts moves the passivant, which may have a barrier.", "The lone interstitial: In HSE06's charge +1 it brings the new bonds Si106–H284 and C121–H284. In HSE06's charge −1 it brings the new bonds Si76–H284, Si81–H284, Si87–H284 and Si116–H284.", "Bare: In HSE06 these atoms have left their sites in the clean stack, by up to 2.7 Å: in charge +1, 0 and −1, N284 and C122. The energies and levels of such a charge include that rearrangement.", "With the passivant: In HSE06 these atoms have left their sites in the clean stack, by up to 2.7 Å: in charge +2, +1, 0, −1 and −2, N284 and C122. The energies and levels of such a charge include that rearrangement.", "With the passivant: In charge +2 the atoms ended in different forms in HSE06 and r²SCAN, so part of their difference is one of structure.", "With the passivant: At a level outside the gap of 4H-SiC, one of the two charges would in time give its carrier to those bands. It stays at the defect here, since this thin cell's gap is wider or its own atoms hold it.", "The interstitial H that some binding energies count from isn't at the named place in every charge. In HSE06 its charge −1 lies 7.1 Å into the 4H-SiC."], "conventions": "Edges, levels and orbitals count from each functional's own valence edge of 4H-SiC, where that layer comes nearest to the bare defect, though a lone interstitial inside that layer counts from the edge at its own place. A built-in field makes that edge vary with depth, which moves any energy that changes the charge. A binding energy is what it takes to remove the passivant, and a reaction energy is negative where passivation gives energy off. An energy at an edge or at mid-gap has the Fermi level there in 4H-SiC, and each defect in its lowest held charge. Atoms keep their numbers in the clean stack, added ones follow those, and z runs across the layers. Each near atom is at its periodic image nearest the defect, so a bond may cross the cell's edge. An IAO charge is an atom's charge in our DFT code's intrinsic atomic orbitals.", "band_edges_eV": {"HSE06": {"4H-SiC": {"valence": 0.0, "conduction": 3.13}, "amorphous SiO₂": {"valence": -2.51, "conduction": 4.96}}, "HISS": {"4H-SiC": {"valence": 0.0, "conduction": 3.67}, "amorphous SiO₂": {"valence": -2.89, "conduction": 5.65}}, "TASK": {"4H-SiC": {"valence": 0.0, "conduction": 2.96}, "amorphous SiO₂": {"valence": -2.33, "conduction": 6.16}}, "r²SCAN": {"4H-SiC": {"valence": 0.0, "conduction": 2.6}, "amorphous SiO₂": {"valence": -2.08, "conduction": 4.28}}, "G₀W₀ from HSE06, in the bulk crystal, on HSE06's scale, with no like correction to the defect's levels": {"known_error": "G₀W₀'s edges aren't shown to be better than the hybrids'. It has no vertex terms or vibrations, its gap of Si is 1.41 eV, or 26% over the 1.12 measured at room temperature, and a start from r²SCAN made seven crystals' gaps 6 to 15% narrower.", "4H-SiC": {"valence": -0.68, "conduction": 3.01}}}, "binding_energy_eV": {"against a free H atom": {"with both in charge +1": {"HSE06": 2.19, "HISS": 2.31, "r²SCAN": 2.19}, "with both in charge 0": {"HSE06": 3.22, "HISS": 3.29, "r²SCAN": 3.18}, "with both in charge −1": {"HSE06": 2.8, "HISS": 3.02, "r²SCAN": 3.08}, "at the valence edge": {"HSE06": 2.94, "HISS": 3.21, "r²SCAN": 2.75}, "at mid-gap": {"HSE06": 3.22, "HISS": 3.29, "r²SCAN": 3.18}, "at the conduction edge": {"HSE06": 2.86, "HISS": 3.02, "r²SCAN": 3.08}}, "against interstitial H, as found at one place 4.9 Å into the 4H-SiC": {"at the valence edge, where HSE06 gives that the charge +1": {"HSE06": 1.29, "r²SCAN": 1.42}, "at mid-gap, where HSE06 gives that the charge +1": {"HSE06": 3.14, "r²SCAN": 3.16}, "at the conduction edge, where HSE06 gives that the charge −1": {"HSE06": 1.64, "r²SCAN": 1.93}}}, "reaction_energy_at_mid-gap_eV": {"exchanging atoms with H₂ molecules": {"HSE06": -0.96, "HISS": -1.02, "r²SCAN": -0.85}}, "effect on the gap of 4H-SiC": {"bare, it has a deep level in the gap; with the passivant, it has a deep level in the gap": ["HSE06", "HISS", "TASK", "r²SCAN"]}, "lowest_held_charges_as_the_Fermi_level_rises_through_that_gap": {"bare": {"HSE06": ["+1", "0", "−1"], "HISS": ["+1", "0", "−1"], "TASK": ["+1", "0", "−1"], "r²SCAN": ["+1", "0", "−1"]}, "passivated": {"HSE06": ["+2", "0"], "HISS": ["+2", "0", "−1"], "TASK": ["+2", "0", "−1"], "r²SCAN": ["+2", "0", "−1"]}}, "charge_transition_levels_eV": {"bare": {"+1/0": {"HSE06": 1.56, "HISS": 1.75, "TASK": 1.28, "r²SCAN": 1.17}, "0/−1": {"HSE06": 2.77, "HISS": 3.25, "TASK": 2.45, "r²SCAN": 2.43}}, "passivated": {"+2/+1, which are never the lowest together in HSE06": {"HSE06": 0.75, "HISS": 0.91, "TASK": 0.46, "r²SCAN": 0.56}, "+2/0": {"HSE06": 0.64, "HISS": 0.84, "TASK": 0.31, "r²SCAN": 0.37}, "+1/0, which are never the lowest together in HSE06": {"HSE06": 0.53, "HISS": 0.77, "TASK": 0.16, "r²SCAN": 0.17}, "0/−1": {"HSE06": 3.19, "HISS": 3.52, "TASK": 2.62, "r²SCAN": 2.53}, "−1/−2": {"HSE06": 3.34, "HISS": 3.84, "TASK": 2.97, "r²SCAN": 2.97}}}, "agreement_of_the_functionals": {"spread_of_the_binding_energy_at_mid-gap": "0.11 eV, or 3% of HSE06's binding energy", "all_give_the_reaction_with_the_elements_one_sign": true}, "bare_at_mid-gap_in_HSE06": [{"charge": "0", "net_spin_moment_mu_B": 1, "atoms": [{"atom": "N284", "bonds_angstrom": {"Si107": 1.722, "Si137": 1.745, "Si139": 1.766}, "bond_angles_degrees": [109.3, 117.7, 120.6], "iao_charge": -1.06}, {"atom": "C122", "bonds_angstrom": {"C131": 1.57, "C121": 1.576, "C151": 1.616}, "bond_angles_degrees": [117.3, 120.5, 120.8], "iao_charge": -0.01, "iao_charge_in_the_clean_stack": -1.08}, {"atom": "Si107", "bonds_angstrom": {"N284": 1.722, "C94": 1.861, "C91": 1.876, "C92": 1.887}, "bond_angles_degrees": [104.4, 104.8, 109.1, 111.1, 112.3, 114.9], "iao_charge": 1.17, "iao_charge_in_the_clean_stack": 1.06}, {"atom": "Si137", "bonds_angstrom": {"C152": 1.719, "N284": 1.745, "C123": 1.855, "C133": 1.87}, "bond_angles_degrees": [100.5, 103.4, 105.9, 108.9, 115.6, 120.3], "iao_charge": 1.21, "iao_charge_in_the_clean_stack": 1.1}, {"atom": "Si139", "bonds_angstrom": {"N284": 1.766, "C127": 1.875, "C125": 1.889, "C154": 1.899}, "bond_angles_degrees": [103.2, 106.8, 108.7, 110.3, 111.2, 116.6], "iao_charge": 1.18, "iao_charge_in_the_clean_stack": 1.06}], "new_bonds_angstrom": {"Si107–N284": 1.72, "C121–C122": 1.58, "C122–C131": 1.57, "C122–C151": 1.62, "Si137–N284": 1.75, "Si139–N284": 1.77}, "broken_bonds_angstrom": {"Si107–C122": 3.67, "C122–Si137": 3.58, "C122–Si139": 3.53}, "largest_move_of_a_host_atom_angstrom": {"within 5 Å": 2.44, "beyond": 0.14}, "hirshfeld_spins": {"C122": 0.49}, "hyperfine_couplings_MHz": [{"atom": "C122", "isotope": "C-13", "isotropic": 123.0, "principal_values": [55.8, 55.9, 257.2]}, {"atom": "Si172", "isotope": "Si-29", "isotropic": -85.9, "principal_values": [-93.3, -82.6, -81.9]}, {"atom": "Si141", "isotope": "Si-29", "isotropic": -75.4, "principal_values": [-82.8, -72.4, -71.0]}, {"atom": "Si150", "isotope": "Si-29", "isotropic": -70.4, "principal_values": [-78.1, -67.3, -65.8]}], "localised_orbitals": [{"eV": 1.25, "spin": "up", "filling": 1.0, "share_on_the_near_atoms": 0.59, "largest_shares": {"C122": 0.38, "C121": 0.07, "C131": 0.07}}], "included_correction_for_periodic_images_eV": 0.0}], "passivated_in_HSE06": [{"charge": "+2", "net_spin_moment_mu_B": 0, "atoms": [{"atom": "N284", "bonds_angstrom": {"H285": 1.019, "Si107": 1.822, "Si137": 1.844, "Si139": 1.875}, "bond_angles_degrees": [101.5, 104.2, 105.1, 107.8, 116.6, 119.3], "iao_charge": -0.86}, {"atom": "H285", "bonds_angstrom": {"N284": 1.019}, "iao_charge": 0.3}, {"atom": "Si107", "bonds_angstrom": {"N284": 1.822, "C94": 1.835, "C92": 1.857, "C91": 1.859}, "bond_angles_degrees": [102.5, 103.0, 110.1, 111.5, 113.5, 115.1], "iao_charge": 1.16, "iao_charge_in_the_clean_stack": 1.06}, {"atom": "C122", "bonds_angstrom": {"C131": 1.513, "C121": 1.521, "C151": 1.564}, "bond_angles_degrees": [118.0, 120.5, 120.9], "iao_charge": 0.13, "iao_charge_in_the_clean_stack": -1.08}, {"atom": "Si137", "bonds_angstrom": {"C152": 1.713, "C123": 1.82, "N284": 1.844, "C133": 1.846}, "bond_angles_degrees": [101.2, 102.1, 106.4, 107.8, 116.5, 120.4], "iao_charge": 1.2, "iao_charge_in_the_clean_stack": 1.1}, {"atom": "Si139", "bonds_angstrom": {"C127": 1.845, "C125": 1.868, "C154": 1.873, "N284": 1.875}, "bond_angles_degrees": [101.7, 107.5, 108.7, 112.4, 112.8, 113.6], "iao_charge": 1.16, "iao_charge_in_the_clean_stack": 1.06}], "new_bonds_angstrom": {"Si107–N284": 1.82, "C121–C122": 1.52, "C122–C131": 1.51, "C122–C151": 1.56, "Si137–N284": 1.84, "Si139–N284": 1.87, "N284–H285": 1.02}, "broken_bonds_angstrom": {"Si107–C122": 3.77, "C122–Si137": 3.69, "C122–Si139": 3.63}, "largest_move_of_a_host_atom_angstrom": {"within 5 Å": 2.46, "beyond": 0.17}, "localised_orbitals": [{"eV": 1.09, "spin": "both", "filling": 0.0, "share_on_the_near_atoms": 0.62, "largest_shares": {"C122": 0.3, "C121": 0.07, "C131": 0.07, "C151": 0.05}}], "included_correction_for_periodic_images_eV": 0.29}, {"charge": "+1", "net_spin_moment_mu_B": 1, "atoms": [{"atom": "N284", "bonds_angstrom": {"H285": 1.052, "Si107": 1.81, "Si137": 1.838, "Si139": 1.87}, "bond_angles_degrees": [102.0, 102.7, 107.4, 107.6, 116.3, 119.0], "iao_charge": -0.88}, {"atom": "H285", "bonds_angstrom": {"N284": 1.052}, "iao_charge": 0.29}, {"atom": "C122", "bonds_angstrom": {"C131": 1.574, "C121": 1.584, "C151": 1.622}, "bond_angles_degrees": [117.0, 120.2, 120.7], "iao_charge": -0.06, "iao_charge_in_the_clean_stack": -1.08}, {"atom": "Si107", "bonds_angstrom": {"N284": 1.81, "C94": 1.841, "C91": 1.857, "C92": 1.864}, "bond_angles_degrees": [103.1, 103.7, 110.5, 111.3, 113.3, 114.2], "iao_charge": 1.16, "iao_charge_in_the_clean_stack": 1.06}, {"atom": "Si137", "bonds_angstrom": {"C152": 1.712, "C123": 1.824, "N284": 1.838, "C133": 1.846}, "bond_angles_degrees": [101.4, 102.3, 106.0, 108.4, 116.7, 119.5], "iao_charge": 1.2, "iao_charge_in_the_clean_stack": 1.1}, {"atom": "Si139", "bonds_angstrom": {"C127": 1.847, "C125": 1.868, "N284": 1.87, "C154": 1.875}, "bond_angles_degrees": [102.3, 107.7, 108.8, 111.8, 113.0, 113.1], "iao_charge": 1.16, "iao_charge_in_the_clean_stack": 1.06}], "new_bonds_angstrom": {"Si107–N284": 1.81, "C121–C122": 1.58, "C122–C131": 1.57, "C122–C151": 1.62, "Si137–N284": 1.84, "Si139–N284": 1.87, "N284–H285": 1.05}, "broken_bonds_angstrom": {"Si107–C122": 3.72, "C122–Si137": 3.64, "C122–Si139": 3.58}, "largest_move_of_a_host_atom_angstrom": {"within 5 Å": 2.42, "beyond": 0.15}, "hirshfeld_spins": {"C122": 0.44}, "hyperfine_couplings_MHz": [{"atom": "C122", "isotope": "C-13", "isotropic": 107.4, "principal_values": [45.6, 45.6, 230.9]}, {"atom": "Si141", "isotope": "Si-29", "isotropic": -70.1, "principal_values": [-79.5, -66.0, -64.8]}, {"atom": "Si150", "isotope": "Si-29", "isotropic": -64.3, "principal_values": [-73.9, -60.1, -58.9]}, {"atom": "H285", "isotope": "H-1", "isotropic": -14.4, "principal_values": [-40.5, -40.3, 37.5]}], "localised_orbitals": [{"eV": 0.37, "spin": "up", "filling": 1.0, "share_on_the_near_atoms": 0.65, "largest_shares": {"C122": 0.29, "C121": 0.08, "C131": 0.08, "C151": 0.06}}, {"eV": 2.32, "spin": "down", "filling": 0.0, "share_on_the_near_atoms": 0.64, "largest_shares": {"C122": 0.32, "H285": 0.08, "C121": 0.05, "C131": 0.05}}], "included_correction_for_periodic_images_eV": 0.08}, {"charge": "0", "net_spin_moment_mu_B": 0, "atoms": [{"atom": "N284", "bonds_angstrom": {"Si107": 1.714, "Si137": 1.744, "Si139": 1.771}, "bond_angles_degrees": [111.5, 119.6, 123.0], "iao_charge": -1.07}, {"atom": "H285", "bonds_angstrom": {"C122": 1.069}, "iao_charge": 0.19}, {"atom": "Si107", "bonds_angstrom": {"N284": 1.714, "C94": 1.855, "C92": 1.88, "C91": 1.883}, "bond_angles_degrees": [102.1, 102.7, 109.4, 111.4, 114.0, 117.0], "iao_charge": 1.17, "iao_charge_in_the_clean_stack": 1.06}, {"atom": "C122", "bonds_angstrom": {"H285": 1.069, "C131": 1.632, "C121": 1.643, "C151": 1.696}, "bond_angles_degrees": [99.8, 101.4, 102.4, 113.8, 117.4, 117.8], "iao_charge": -0.14, "iao_charge_in_the_clean_stack": -1.08}, {"atom": "Si137", "bonds_angstrom": {"C152": 1.722, "N284": 1.744, "C123": 1.841, "C133": 1.871}, "bond_angles_degrees": [100.1, 105.0, 105.2, 106.3, 116.9, 121.5], "iao_charge": 1.21, "iao_charge_in_the_clean_stack": 1.1}, {"atom": "Si139", "bonds_angstrom": {"N284": 1.771, "C127": 1.86, "C125": 1.887, "C154": 1.904}, "bond_angles_degrees": [99.5, 106.4, 110.2, 111.7, 111.7, 117.4], "iao_charge": 1.17, "iao_charge_in_the_clean_stack": 1.06}], "new_bonds_angstrom": {"Si107–N284": 1.71, "C121–C122": 1.64, "C122–C131": 1.63, "C122–C151": 1.7, "C122–H285": 1.07, "Si137–N284": 1.74, "Si139–N284": 1.77}, "broken_bonds_angstrom": {"Si107–C122": 3.59, "C122–Si137": 3.47, "C122–Si139": 3.43}, "largest_move_of_a_host_atom_angstrom": {"within 5 Å": 2.28, "beyond": 0.13}, "included_correction_for_periodic_images_eV": 0.0, "near_atoms_angstrom": {"H285": [-0.2, -0.73, 0.42], "N284": [0.2, 0.73, -0.42], "C122": [-0.46, -1.73, 0.73], "Si139": [1.74, 0.89, 0.45], "Si137": [-1.19, 1.62, 0.14], "Si107": [0.11, 0.41, -2.1], "C152": [-1.19, 1.48, 1.86], "C131": [0.73, -2.62, 0.04], "C121": [-1.93, -1.93, 0.03], "C151": [-0.4, -1.52, 2.41], "C91": [-0.36, -1.34, -2.6], "C154": [1.7, 0.78, 2.35], "C125": [2.99, -0.41, -0.12], "C133": [-2.93, 1.04, -0.24], "Si166": [-1.59, -0.03, 2.86], "C94": [1.81, 0.85, -2.68], "C92": [-1.23, 1.6, -2.67], "Si147": [2.53, -2.13, 0.53], "Si167": [1.33, -0.95, 2.98], "C127": [2.23, 2.6, -0.09], "C123": [-0.8, 3.39, -0.19]}}, {"charge": "−1", "net_spin_moment_mu_B": 1, "atoms": [{"atom": "N284", "bonds_angstrom": {"Si107": 1.719, "Si137": 1.745, "Si139": 1.776}, "bond_angles_degrees": [111.3, 116.7, 123.4], "iao_charge": -1.06}, {"atom": "H285", "bonds_angstrom": {"C122": 1.063}, "iao_charge": 0.17}, {"atom": "C122", "bonds_angstrom": {"H285": 1.063, "C131": 1.519, "C121": 1.52}, "bond_angles_degrees": [114.0, 114.4, 131.4], "iao_charge": -0.21, "iao_charge_in_the_clean_stack": -1.08}, {"atom": "Si107", "bonds_angstrom": {"N284": 1.719, "C94": 1.864, "C92": 1.89, "C91": 1.893}, "bond_angles_degrees": [103.6, 104.5, 108.5, 110.5, 111.8, 117.8], "iao_charge": 1.17, "iao_charge_in_the_clean_stack": 1.06}, {"atom": "Si137", "bonds_angstrom": {"C152": 1.723, "N284": 1.745, "C123": 1.859, "C133": 1.871}, "bond_angles_degrees": [102.2, 105.0, 106.8, 107.2, 114.4, 120.0], "iao_charge": 1.2, "iao_charge_in_the_clean_stack": 1.1}, {"atom": "Si139", "bonds_angstrom": {"N284": 1.776, "C127": 1.883, "C125": 1.896, "C154": 1.929}, "bond_angles_degrees": [100.5, 108.4, 109.1, 109.4, 109.9, 119.0], "iao_charge": 1.16, "iao_charge_in_the_clean_stack": 1.06}], "new_bonds_angstrom": {"Si107–N284": 1.72, "C121–C122": 1.52, "C122–C131": 1.52, "C122–H285": 1.06, "Si137–N284": 1.75, "Si139–N284": 1.78}, "broken_bonds_angstrom": {"Si107–C122": 3.34, "C122–Si137": 3.53, "C122–Si139": 3.53}, "largest_move_of_a_host_atom_angstrom": {"within 5 Å": 2.31, "beyond": 0.19}, "hirshfeld_spins": {"C122": 0.48}, "hyperfine_couplings_MHz": [{"atom": "C122", "isotope": "C-13", "isotropic": 95.6, "principal_values": [29.8, 31.1, 225.9]}, {"atom": "H285", "isotope": "H-1", "isotropic": -51.3, "principal_values": [-82.7, -53.9, -17.4]}, {"atom": "Si141", "isotope": "Si-29", "isotropic": -72.6, "principal_values": [-80.7, -69.1, -68.1]}, {"atom": "Si150", "isotope": "Si-29", "isotropic": -70.1, "principal_values": [-78.4, -66.5, -65.4]}], "localised_orbitals": [{"eV": 1.23, "spin": "up", "filling": 1.0, "share_on_the_near_atoms": 0.74, "largest_shares": {"C151": 0.33, "C122": 0.12, "H285": 0.07}}, {"eV": 1.53, "spin": "down", "filling": 1.0, "share_on_the_near_atoms": 0.78, "largest_shares": {"C151": 0.47}}, {"eV": 2.09, "spin": "up", "filling": 1.0, "share_on_the_near_atoms": 0.72, "largest_shares": {"C122": 0.31, "C151": 0.18, "C121": 0.05, "C131": 0.05}}], "included_correction_for_periodic_images_eV": 0.05}, {"charge": "−2", "net_spin_moment_mu_B": 0, "atoms": [{"atom": "N284", "bonds_angstrom": {"Si107": 1.721, "Si137": 1.748, "Si139": 1.777}, "bond_angles_degrees": [110.5, 115.9, 122.5], "iao_charge": -1.06}, {"atom": "H285", "bonds_angstrom": {"C122": 1.068}, "iao_charge": 0.17}, {"atom": "Si107", "bonds_angstrom": {"N284": 1.721, "C94": 1.87, "C91": 1.886, "C92": 1.897}, "bond_angles_degrees": [104.5, 105.4, 108.3, 110.3, 110.8, 117.4], "iao_charge": 1.17, "iao_charge_in_the_clean_stack": 1.06}, {"atom": "C122", "bonds_angstrom": {"H285": 1.068, "C121": 1.578, "C131": 1.579}, "bond_angles_degrees": [108.6, 108.7, 129.6], "iao_charge": -0.5, "iao_charge_in_the_clean_stack": -1.08}, {"atom": "Si137", "bonds_angstrom": {"C152": 1.722, "N284": 1.748, "C123": 1.862, "C133": 1.871}, "bond_angles_degrees": [102.6, 104.4, 107.0, 108.1, 113.5, 119.8], "iao_charge": 1.2, "iao_charge_in_the_clean_stack": 1.1}, {"atom": "Si139", "bonds_angstrom": {"N284": 1.777, "C127": 1.89, "C125": 1.895, "C154": 1.932}, "bond_angles_degrees": [101.9, 108.3, 108.8, 108.8, 109.7, 118.8], "iao_charge": 1.16, "iao_charge_in_the_clean_stack": 1.06}], "new_bonds_angstrom": {"Si107–N284": 1.72, "C121–C122": 1.58, "C122–C131": 1.58, "C122–H285": 1.07, "Si137–N284": 1.75, "Si139–N284": 1.78}, "broken_bonds_angstrom": {"Si107–C122": 3.68, "C122–Si137": 3.83, "C122–Si139": 3.83}, "largest_move_of_a_host_atom_angstrom": {"within 5 Å": 2.69, "beyond": 0.21}, "localised_orbitals": [{"eV": 2.13, "spin": "both", "filling": 1.0, "share_on_the_near_atoms": 0.78, "largest_shares": {"C151": 0.45, "H285": 0.08}}, {"eV": 2.32, "spin": "both", "filling": 1.0, "share_on_the_near_atoms": 0.65, "largest_shares": {"C122": 0.31, "C121": 0.07, "C131": 0.07, "Si150": 0.06}}], "included_correction_for_periodic_images_eV": 0.27}], "hydrogen's_vibrations_in_r²SCAN": {"charge": "0", "stretches_with_only_that_bond's_atoms_moving_per_cm": [{"bond": "C122–H285", "length_angstrom": 1.068, "with_H": {"harmonic": 3208, "anharmonic_fundamental": 3036}, "with_D": {"harmonic": 2355, "anharmonic_fundamental": 2263}}], "harmonic_modes_of_its_H_with_all_other_atoms_held_per_cm": [1238, 1288, 3101], "their_zero_point_energy_eV": {"H": 0.349, "D": 0.247}}, "higher_forms_with_the_passivant": {"charge +2": {"HSE06": [{"eV_higher": 0.06, "net_spin_moment_mu_B": 0, "new_bonds_angstrom": {"Si107–N284": 1.75, "C121–C122": 1.34, "C122–C131": 1.34, "Si137–N284": 1.76, "Si139–N284": 1.79, "C151–H285": 1.1}, "broken_bonds_angstrom": {"Si107–C122": 3.28, "C122–Si137": 3.69, "C122–Si139": 3.72}}, {"eV_higher": 0.28, "net_spin_moment_mu_B": 0, "new_bonds_angstrom": {"Si107–N284": 1.91, "C121–C122": 1.49, "C122–C131": 1.49, "C122–N284": 1.51, "Si137–N284": 2.01, "Si139–N284": 2.1, "C151–H285": 1.1}, "broken_bonds_angstrom": {"Si107–C122": 2.75, "C122–Si137": 3.07, "C122–Si139": 3.13}}], "r²SCAN": [{"eV_higher": 0.18, "net_spin_moment_mu_B": 0, "new_bonds_angstrom": {"Si107–N284": 1.83, "C121–C122": 1.53, "C122–C131": 1.52, "C122–C151": 1.58, "Si137–N284": 1.85, "Si139–N284": 1.88, "N284–H285": 1.02}, "broken_bonds_angstrom": {"Si107–C122": 3.76, "C122–Si137": 3.68, "C122–Si139": 3.62}}, {"eV_higher": 0.37, "net_spin_moment_mu_B": 0, "new_bonds_angstrom": {"Si107–N284": 1.91, "C121–C122": 1.49, "C122–C131": 1.5, "C122–N284": 1.53, "Si137–N284": 2.0, "Si139–N284": 2.09, "C151–H285": 1.11}, "broken_bonds_angstrom": {"Si107–C122": 2.77, "C122–Si137": 3.07, "C122–Si139": 3.14}}, {"eV_higher": 2.7, "net_spin_moment_mu_B": 0, "new_bonds_angstrom": {"C121–N284": 1.51, "C122–N284": 1.45, "C131–N284": 1.53, "C151–H285": 1.1}}, {"eV_higher": 4.13, "net_spin_moment_mu_B": 0, "new_bonds_angstrom": {"C121–H285": 1.09, "C122–N284": 1.34, "C131–N284": 1.38}}]}, "charge +1": {"r²SCAN": [{"eV_higher": 0.06, "net_spin_moment_mu_B": 1, "new_bonds_angstrom": {"Si107–N284": 1.76, "C121–C122": 1.42, "C122–C131": 1.42, "Si137–N284": 1.77, "Si139–N284": 1.8, "C151–H285": 1.13}, "broken_bonds_angstrom": {"Si107–C122": 3.29, "C122–Si137": 3.55, "C122–Si139": 3.58}}, {"eV_higher": 0.25, "net_spin_moment_mu_B": 1, "new_bonds_angstrom": {"Si107–N284": 1.87, "C121–C122": 1.55, "C122–C131": 1.55, "C122–N284": 1.62, "Si137–N284": 1.94, "Si139–N284": 2.01, "C151–H285": 1.13}, "broken_bonds_angstrom": {"Si107–C122": 2.82, "C122–Si137": 3.04, "C122–Si139": 3.08}}, {"eV_higher": 0.45, "net_spin_moment_mu_B": 1, "new_bonds_angstrom": {"Si106–N284": 1.87, "C121–C122": 1.59, "C121–C131": 1.58, "C121–C151": 1.65, "Si144–N284": 1.86, "Si150–N284": 1.86, "N284–H285": 1.06}, "broken_bonds_angstrom": {"Si106–C121": 3.66, "C121–Si144": 3.58, "C121–Si150": 3.59}}, {"eV_higher": 1.94, "net_spin_moment_mu_B": 1, "new_bonds_angstrom": {"C121–N284": 1.54, "C122–N284": 1.51, "C131–N284": 1.54, "C151–H285": 1.11}}, {"eV_higher": 2.37, "net_spin_moment_mu_B": 1, "new_bonds_angstrom": {"C121–N284": 1.63, "C122–N284": 1.61, "C131–N284": 1.62, "N284–H285": 1.05}}, {"eV_higher": 3.37, "net_spin_moment_mu_B": 1, "new_bonds_angstrom": {"C121–H285": 1.1, "C122–N284": 1.41, "C131–N284": 1.44}}, {"eV_higher": 3.41, "net_spin_moment_mu_B": 1, "new_bonds_angstrom": {"C121–H285": 1.09, "C122–N284": 1.4, "C131–N284": 1.41}}]}, "charge 0": {"r²SCAN": [{"eV_higher": 0.51, "net_spin_moment_mu_B": 0, "new_bonds_angstrom": {"Si106–N284": 1.75, "C121–C122": 1.65, "C121–C131": 1.63, "C121–C151": 1.74, "C121–H285": 1.07, "Si144–N284": 1.77, "Si150–N284": 1.77}, "broken_bonds_angstrom": {"Si106–C121": 3.53, "C121–Si144": 3.44, "C121–Si150": 3.45}}, {"eV_higher": 1.6, "net_spin_moment_mu_B": 0, "new_bonds_angstrom": {"Si106–N284": 1.78, "C121–C122": 1.47, "C121–C131": 1.47, "Si144–N284": 1.77, "Si150–N284": 1.77, "C151–H285": 1.12}, "broken_bonds_angstrom": {"Si106–C121": 3.63, "C121–Si144": 3.9, "C121–Si150": 3.91}}, {"eV_higher": 2.32, "net_spin_moment_mu_B": 0, "new_bonds_angstrom": {"C121–N284": 1.58, "C122–N284": 1.58, "C131–N284": 1.58, "C151–H285": 1.14}}, {"eV_higher": 2.54, "net_spin_moment_mu_B": 0, "new_bonds_angstrom": {"C121–N284": 1.61, "C122–N284": 1.61, "C131–N284": 1.61, "N284–H285": 1.13}}, {"eV_higher": 3.72, "net_spin_moment_mu_B": 0, "new_bonds_angstrom": {"C121–H285": 1.1, "C122–N284": 1.6, "C131–N284": 1.58, "C151–N284": 1.68}}]}, "charge −1": {"r²SCAN": [{"eV_higher": 0.28, "net_spin_moment_mu_B": 1, "new_bonds_angstrom": {"Si106–N284": 1.76, "C121–C122": 1.52, "C121–C131": 1.53, "C121–H285": 1.07, "Si144–N284": 1.77, "Si150–N284": 1.77}, "broken_bonds_angstrom": {"Si106–C121": 3.29, "C121–Si144": 3.52, "C121–Si150": 3.55}}, {"eV_higher": 1.14, "net_spin_moment_mu_B": 1, "new_bonds_angstrom": {"Si107–N284": 1.69, "C121–H285": 1.1, "C122–C131": 1.58, "C122–C151": 1.6, "Si137–N284": 1.71, "Si139–N284": 1.79}, "broken_bonds_angstrom": {"Si107–C122": 3.67, "C122–Si137": 3.56}}, {"eV_higher": 1.65, "net_spin_moment_mu_B": 1, "new_bonds_angstrom": {"C121–N284": 1.54, "C122–N284": 1.55, "C131–H285": 1.11, "Si166–N284": 1.83}, "broken_bonds_angstrom": {"Si166–C181": 3.39}}, {"eV_higher": 2.22, "net_spin_moment_mu_B": 1, "new_bonds_angstrom": {"C121–N284": 1.52, "C122–N284": 1.51, "N284–H285": 1.05}}, {"eV_higher": 2.29, "net_spin_moment_mu_B": 1, "new_bonds_angstrom": {"C121–N284": 1.52, "C131–N284": 1.52, "N284–H285": 1.05}}, {"eV_higher": 2.39, "net_spin_moment_mu_B": 1, "new_bonds_angstrom": {"C121–N284": 1.52, "C122–N284": 1.51, "N284–H285": 1.07}}, {"eV_higher": 2.42, "net_spin_moment_mu_B": 1, "new_bonds_angstrom": {"C122–N284": 1.53, "C131–N284": 1.53, "N284–H285": 1.06}}, {"eV_higher": 2.47, "net_spin_moment_mu_B": 1, "new_bonds_angstrom": {"C121–N284": 1.5, "C122–N284": 1.49, "C151–H285": 1.18}}, {"eV_higher": 2.54, "net_spin_moment_mu_B": 1, "new_bonds_angstrom": {"C122–N284": 1.51, "C131–N284": 1.51, "C151–H285": 1.18}}, {"eV_higher": 2.59, "net_spin_moment_mu_B": 1, "new_bonds_angstrom": {"C121–H285": 1.1, "C122–N284": 1.53, "C131–N284": 1.54}}, {"eV_higher": 3.92, "net_spin_moment_mu_B": 1, "new_bonds_angstrom": {"Si107–Si137": 2.45, "C121–N284": 1.47, "C122–C131": 1.53, "C122–N284": 1.33, "C151–H285": 1.1}, "broken_bonds_angstrom": {"Si107–C122": 2.77, "C122–Si137": 2.94}}]}, "charge −2": {"r²SCAN": [{"eV_higher": 0.22, "net_spin_moment_mu_B": 0, "new_bonds_angstrom": {"Si106–N284": 1.76, "C121–C122": 1.58, "C121–C131": 1.59, "C121–H285": 1.07, "Si144–N284": 1.77, "Si150–N284": 1.77}, "broken_bonds_angstrom": {"Si106–C121": 3.61, "C121–Si144": 3.79, "C121–Si150": 3.83}}, {"eV_higher": 1.59, "net_spin_moment_mu_B": 0, "new_bonds_angstrom": {"C121–N284": 1.53, "C122–N284": 1.53, "N284–H285": 1.03}}, {"eV_higher": 1.63, "net_spin_moment_mu_B": 0, "new_bonds_angstrom": {"C121–N284": 1.54, "C131–N284": 1.54, "N284–H285": 1.03}}]}}, "charges_tried_and_not_held_with_the_passivant": {"r²SCAN": {"+4": "a hole lay in the stack's own filled states, wholly or in part", "+3": "a hole lay in the stack's own filled states, wholly or in part"}}, "run_times": ["r²SCAN relaxation in our DFT code, 20 runs (283 to 284 atoms): 42 to 168 s each on 16 vCPUs (AMD EPYC).", "search of the defect's forms with the learned potential PET-MAD, 7 runs (283 to 284 atoms): 278 to 1,186 s each on 16 vCPUs (AMD EPYC).", "r²SCAN single point with a search for lower states in our DFT code, 4 runs (283 to 284 atoms): 96 to 129 s each on 16 vCPUs (AMD EPYC).", "r²SCAN rough single points on the proposed forms in our DFT code, 17 runs (283 to 284 atoms): 34 to 126 s each on 16 vCPUs (AMD EPYC, AMD EPYC 9755, Intel Xeon, Intel Xeon 6975P-C).", "r²SCAN relaxation in our DFT code, 155 runs (283 to 284 atoms): 9 to 59 s each on one H100.", "relaxations with a learned potential, and not DFT, 29 runs (283 to 284 atoms): 6 to 29 s each on one shared H100.", "r²SCAN single point with a search for lower states in our DFT code, 15 runs (283 to 284 atoms): 11 to 16 s each on one H100.", "HSE06 relaxation in our DFT code, 6 runs (283 to 284 atoms): 188 to 584 s each on 16 vCPUs (AMD EPYC).", "HSE06 single point with a search for lower states in our DFT code, 10 runs (283 to 284 atoms): 31 to 43 s each on one H100.", "HSE06 relaxation in our DFT code, 11 runs (283 to 284 atoms): 15 to 32 s each on one H100.", "HISS single point with a search for lower states in our DFT code, 8 runs (283 to 284 atoms): 45 to 67 s each on one H100.", "HISS single point with a search for lower states in our DFT code (283 atoms): 56 s on one H200.", "TASK single point with a search for lower states in our DFT code, 8 runs (283 to 284 atoms): 11 to 15 s each on one H100.", "TASK single point with a search for lower states in our DFT code (283 atoms): 86 s on 16 vCPUs (AMD EPYC).", "r²SCAN displacements of hydrogen in our DFT code (284 atoms): 903 s on 16 vCPUs (Intel Xeon Platinum 8259CL).", "HSE06 relaxation in our DFT code (284 atoms): 21 s on one H200.", "HSE06 single point with a search for lower states in our DFT code, 2 runs (284 atoms): 29 to 39 s each on one H200."]}